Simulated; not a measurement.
{"material": "amorphous SiO₂/largely crystalline HfO₂ with an oxide layer of 75% Ra and 25% Ta", "family": "dipole layers between amorphous silica and largely crystalline hafnia", "design": {"dopant": "Ra", "codopant": "Ta", "share": 25}, "added_cations_1e14_per_cm2": {"Ra": 5.44, "Ta": 1.81}, "method": "Learned potentials made this structure. NEP89 quenched the two films, and PET-MAD relaxed them, and then, with every mass set to 25 u, melted the middle of the stack at 5000 K, held it at 3200 K for 4.5 ps, cooled it to 1400 K in 9 ps and then to 100 K, and relaxed it. r²SCAN at 500 eV (PAW, Γ point, dipole correction) then relaxed it for up to 12 steps, towards 0.12 eV/Å. Atoms tagged 0 stayed where the potentials put them, and those tagged 2 moved as one body. The undoped stacks' and crystalline oxides' values were calculated beforehand in the DFT code, with the same PAW files. A threshold shift is the vacuum step of a blank, which is the same stack with a layer of HfO₂, less this stack's.", "check_against_measurements": "This method missed its check: for six elements, differences between mean shifts were 0.32 V off, where 0.25 was allowed and predicting no change gives 0.44. That supports a large change's direction, and not its size. The other quantities are unchecked. No measured shift was compared for Ra.", "limits": "There is no silicon channel, gate metal or fixed charge, and the layer was put at the interface by hand. The potentials have no explicit long-range electrostatics. PET-MAD's energies favour large dipoles more than r²SCAN's do, so it probably exaggerates differences between layers. The slab's free faces can set its gap. The melt's height is fixed by an assumed volume for each oxide, which the added thickness mostly repeats.", "note": "This is one small glass. Its step scatters from glass to glass by 0.6 to 1.2 V, depending on the layer, so only the mean of many is a prediction. A state's shares are as the DFT code divides it among the atoms, and another division would give other shares.", "zero_of_the_shifts": "The blank only adds HfO₂ to HfO₂, which should shift nothing, yet its vacuum step lies 0.26 ± 0.05 V from that of the stack with no layer, for an unknown cause. So the zero of these shifts is unsure by about that much, and those from the blank were mostly more negative than the measured ones.", "threshold_shift_of_all_cells_V": {"mean": -0.951, "standard_error": 0.089, "cells": 128, "mean_from_the_stack_with_no_layer": -0.686}, "r2SCAN": {"vacuum_step_hafnia_less_silica_eV": -0.151, "slab_gap_eV": 3.834, "highest_filled_state_shares": {"O": 0.95, "Si": 0.0, "Hf": 0.05, "Ra": 0.0, "Ta": 0.0}, "lowest_empty_state_shares": {"O": 0.58, "Si": 0.03, "Hf": 0.04, "Ra": 0.32, "Ta": 0.03}, "threshold_shift_V": -1.544, "largest_force_left_eV_per_angstrom": 0.086, "dopants": {"Ra": {"effective_coordination_number": 5.05, "oxygen_bond_angstrom": 2.705, "share_of_its_oxygens_on_Si": 0.28, "share_of_its_oxygens_on_Hf": 0.8}, "Ta": {"effective_coordination_number": 3.81, "oxygen_bond_angstrom": 1.846, "share_of_its_oxygens_on_Si": 0.62, "share_of_its_oxygens_on_Hf": 0.0}}, "Si_O_Si_bridges": 41, "oxygens_on_one_Si": 14, "O_O_bonds": 0}, "structure_from_the_learned_potentials": {"cell_angstrom": [10.5, 10.5, 30.0], "elements": "O O O O O Si Si O O O O O O O Si O O Si O O O Si Si Si Si O O Si O O O Si O Si O O O O O O O Si O O O Si O Si O O Si Si O O Si O Si O O Si Si O O O Si O Si O O Si O Si O O O O Hf Hf O Hf Hf O O O O O O O O Hf O O Hf Hf O Hf O Hf Hf O O O Hf O Hf Hf O Hf O Hf O O O O Hf O Hf Hf O Hf O Hf O Hf O O O O O O O O O O O O O O O Hf Hf Hf O O O Ra Ta O Ra O O O O Ra Ta O O O Ra O O Ra Ra", "tags": "0001000011000001111000010111010011111001001001101011111011010011100111102112122122111112222121222111112112221121221212221112111222121122212121121111111111111111111", "positions_angstrom": [[8.595, 2.858, 5.182], [7.49, 2.323, 7.492], [4.572, 2.184, 7.776], [6.022, 9.816, 11.724], [8.938, 7.068, 8.433], [7.246, 3.088, 6.083], [4.482, 1.883, 6.187], [7.182, 4.684, 6.366], [7.896, 3.384, 11.681], [5.99, 0.304, 9.163], [0.291, 10.341, 7.846], [3.583, 8.041, 5.73], [9.866, 8.601, 6.14], [5.073, 6.066, 6.294], [10.054, 2.414, 5.784], [10.07, 4.823, 11.55], [2.025, 5.358, 12.082], [4.819, 1.492, 9.214], [5.981, 2.341, 13.006], [5.875, 2.416, 5.503], [7.478, 7.368, 6.332], [3.532, 6.531, 6.334], [8.811, 2.454, 8.414], [6.02, 9.522, 10.128], [6.568, 6.095, 6.869], [8.839, 3.786, 9.337], [3.441, 0.718, 9.625], [3.956, 4.568, 17.55], [2.935, 6.519, 7.855], [3.432, 4.903, 9.894], [10.207, 0.818, 5.446], [3.209, 9.513, 6.318], [7.593, 1.146, 19.464], [3.747, 9.446, 15.117], [3.501, 1.733, 12.304], [4.404, 4.208, 12.254], [9.011, 1.147, 9.356], [2.65, 5.409, 5.52], [6.499, 6.269, 8.49], [5.227, 2.515, 10.384], [4.184, 0.282, 5.942], [2.167, 3.931, 6.061], [1.049, 5.821, 9.61], [8.343, 9.506, 7.959], [10.048, 2.59, 7.394], [7.642, 6.892, 9.426], [3.886, 3.272, 16.608], [9.527, 10.202, 8.856], [7.943, 5.901, 10.65], [0.786, 3.398, 5.358], [3.567, 5.301, 11.458], [4.756, 2.604, 11.962], [9.861, 9.297, 10.142], [4.498, 8.832, 10.087], [0.737, 5.864, 11.198], [2.064, 4.099, 7.696], [3.182, 9.638, 9.479], [6.122, 2.22, 17.451], [1.741, 9.798, 5.722], [8.667, 4.447, 10.798], [8.673, 8.107, 7.164], [3.147, 9.31, 7.92], [4.147, 6.777, 11.698], [8.34, 1.283, 13.238], [0.551, 8.929, 11.159], [3.262, 2.797, 5.657], [2.335, 5.307, 8.766], [7.072, 8.316, 9.953], [7.966, 3.712, 14.314], [7.54, 2.76, 13.14], [0.355, 9.884, 12.46], [0.245, 10.005, 6.256], [3.936, 2.727, 24.751], [5.169, 6.07, 21.12], [4.048, 5.932, 16.695], [1.494, 2.726, 24.812], [9.269, 0.892, 20.644], [2.644, 4.476, 24.386], [9.144, 7.975, 22.798], [6.596, 6.09, 19.25], [0.055, 6.225, 23.288], [9.185, 9.73, 24.748], [2.285, 2.988, 20.325], [10.444, 9.787, 21.098], [6.17, 7.639, 13.425], [2.58, 8.34, 19.328], [7.897, 9.75, 20.919], [9.184, 2.73, 24.75], [6.743, 2.728, 24.805], [2.643, 0.975, 24.385], [6.424, 0.978, 22.987], [10.427, 6.324, 21.141], [7.89, 4.477, 24.379], [6.313, 9.878, 19.558], [1.494, 9.724, 24.81], [0.057, 2.727, 23.282], [9.146, 0.984, 22.794], [1.252, 2.952, 18.432], [3.644, 4.346, 20.676], [4.923, 1.047, 19.394], [2.504, 1.366, 17.894], [10.434, 1.437, 18.976], [2.643, 7.974, 24.388], [5.045, 9.379, 21.01], [3.597, 7.874, 17.465], [5.305, 6.228, 23.278], [6.419, 4.478, 22.988], [7.89, 7.976, 24.38], [4.319, 0.44, 15.386], [3.931, 7.623, 20.692], [3.896, 0.978, 22.8], [7.288, 5.696, 17.482], [6.743, 6.228, 24.803], [3.936, 9.73, 24.757], [8.955, 8.042, 20.628], [3.895, 7.982, 22.801], [1.117, 6.462, 19.277], [7.893, 0.978, 24.377], [1.172, 0.976, 22.996], [0.059, 9.725, 23.281], [7.948, 6.277, 20.743], [9.266, 4.625, 20.702], [5.154, 3.006, 21.142], [5.306, 2.727, 23.279], [2.548, 6.11, 20.742], [0.033, 4.682, 19.09], [9.966, 2.748, 21.196], [1.17, 4.478, 23.0], [1.496, 6.225, 24.818], [3.939, 6.228, 24.754], [10.134, 7.812, 19.023], [6.744, 9.728, 24.806], [2.598, 4.712, 18.488], [4.86, 7.194, 18.898], [9.141, 4.483, 22.795], [3.892, 4.481, 22.798], [9.185, 6.227, 24.759], [7.313, 8.134, 19.048], [1.172, 7.972, 22.999], [4.449, 1.133, 17.351], [5.305, 9.728, 23.282], [6.208, 2.634, 19.44], [4.972, 9.638, 17.828], [6.421, 7.978, 22.989], [2.414, 9.252, 16.018], [2.59, 0.427, 20.554], [9.658, 0.078, 13.791], [3.605, 9.17, 13.497], [8.437, 3.412, 16.719], [1.957, 9.142, 10.4], [9.085, 9.258, 14.891], [1.656, 7.036, 17.352], [0.753, 3.524, 16.583], [7.11, 7.658, 15.917], [4.934, 8.353, 12.416], [0.158, 1.01, 14.95], [5.017, 4.41, 18.86], [4.608, 8.197, 15.658], [2.491, 2.168, 14.477], [7.647, 4.04, 19.639], [0.41, 7.386, 11.664], [1.501, 5.675, 15.297], [0.213, 9.796, 17.296]]}, "structure_after_r2SCAN": {"cell_angstrom": [10.5, 10.5, 30.0], "elements": "O O O O O Si Si O O O O O O O Si O O Si O O O Si Si Si Si O O Si O O O Si O Si O O O O O O O Si O O O Si O Si O O Si Si O O Si O Si O O Si Si O O O Si O Si O O Si O Si O O O O Hf Hf O Hf Hf O O O O O O O O Hf O O Hf Hf O Hf O Hf Hf O O O Hf O Hf Hf O Hf O Hf O O O O Hf O Hf Hf O Hf O Hf O Hf O O O O O O O O O O O O O O O Hf Hf Hf O O O Ra Ta O Ra O O O O Ra Ta O O O Ra O O Ra Ra", "tags": "0001000011000001111000010111010011111001001001101011111011010011100111102112122122111112222121222111112112221121221212221112111222121122212121121111111111111111111", "positions_angstrom": [[8.595, 2.858, 5.182], [7.49, 2.323, 7.492], [4.572, 2.184, 7.776], [6.021, 9.767, 11.748], [8.938, 7.068, 8.433], [7.246, 3.088, 6.083], [4.482, 1.883, 6.187], [7.182, 4.684, 6.366], [7.916, 3.365, 11.784], [5.969, 0.294, 9.195], [0.291, 10.341, 7.846], [3.583, 8.041, 5.73], [9.866, 8.601, 6.14], [5.073, 6.066, 6.294], [10.054, 2.414, 5.784], [10.083, 4.764, 11.521], [2.043, 5.365, 12.05], [4.796, 1.483, 9.237], [5.966, 2.258, 12.997], [5.875, 2.416, 5.503], [7.478, 7.368, 6.332], [3.532, 6.531, 6.334], [8.811, 2.454, 8.414], [5.998, 9.494, 10.154], [6.568, 6.095, 6.869], [8.789, 3.759, 9.363], [3.412, 0.704, 9.622], [3.979, 4.341, 17.808], [2.935, 6.519, 7.855], [3.448, 4.938, 9.886], [10.207, 0.818, 5.446], [3.209, 9.513, 6.318], [7.588, 0.919, 19.776], [3.87, 9.236, 15.344], [3.416, 1.816, 12.393], [4.47, 4.236, 12.24], [9.01, 1.145, 9.34], [2.65, 5.409, 5.52], [6.499, 6.269, 8.49], [5.167, 2.494, 10.417], [4.184, 0.282, 5.942], [2.167, 3.931, 6.061], [1.026, 5.769, 9.579], [8.343, 9.506, 7.959], [10.048, 2.59, 7.394], [7.647, 6.874, 9.441], [3.885, 3.044, 16.872], [9.527, 10.202, 8.856], [7.937, 5.868, 10.654], [0.786, 3.398, 5.358], [3.592, 5.308, 11.466], [4.716, 2.603, 12.02], [9.871, 9.314, 10.139], [4.489, 8.813, 10.058], [0.74, 5.818, 11.178], [2.064, 4.099, 7.696], [3.173, 9.618, 9.492], [6.166, 2.006, 17.705], [1.741, 9.798, 5.722], [8.644, 4.402, 10.846], [8.673, 8.107, 7.164], [3.147, 9.31, 7.92], [4.187, 6.778, 11.735], [8.321, 1.137, 13.222], [0.538, 8.894, 11.172], [3.262, 2.797, 5.657], [2.335, 5.307, 8.766], [7.074, 8.304, 9.954], [7.953, 3.466, 14.461], [7.537, 2.62, 13.206], [0.338, 9.761, 12.517], [0.245, 10.005, 6.256], [3.945, 2.482, 25.005], [5.195, 5.84, 21.383], [4.107, 5.701, 16.943], [1.504, 2.482, 25.065], [9.302, 0.656, 20.884], [2.653, 4.231, 24.64], [9.153, 7.731, 23.051], [6.646, 5.862, 19.47], [0.065, 5.98, 23.541], [9.194, 9.486, 25.001], [2.334, 2.77, 20.535], [10.464, 9.552, 21.36], [6.218, 7.609, 13.521], [2.636, 8.128, 19.555], [7.924, 9.507, 21.17], [9.193, 2.485, 25.004], [6.752, 2.483, 25.058], [2.652, 0.731, 24.639], [6.433, 0.733, 23.24], [10.46, 6.079, 21.387], [7.899, 4.232, 24.632], [6.326, 9.651, 19.826], [1.504, 9.479, 25.064], [0.066, 2.483, 23.535], [9.156, 0.739, 23.047], [1.289, 2.693, 18.639], [3.676, 4.115, 20.934], [4.938, 0.817, 19.625], [2.51, 1.091, 18.084], [10.427, 1.205, 19.193], [2.652, 7.73, 24.641], [5.066, 9.141, 21.272], [3.654, 7.65, 17.691], [5.315, 5.983, 23.531], [6.429, 4.233, 23.241], [7.9, 7.732, 24.633], [4.466, 0.214, 15.634], [3.96, 7.384, 20.925], [3.905, 0.733, 23.053], [7.36, 5.498, 17.728], [6.753, 5.984, 25.057], [3.946, 9.485, 25.011], [8.985, 7.803, 20.864], [3.904, 7.737, 23.054], [1.151, 6.229, 19.49], [7.902, 0.733, 24.631], [1.181, 0.732, 23.249], [0.068, 9.48, 23.534], [7.995, 6.032, 20.973], [9.307, 4.38, 20.928], [5.186, 2.775, 21.399], [5.315, 2.483, 23.532], [2.576, 5.88, 20.973], [0.051, 4.446, 19.31], [9.994, 2.504, 21.457], [1.179, 4.234, 23.254], [1.506, 5.98, 25.072], [3.948, 5.983, 25.008], [10.187, 7.606, 19.274], [6.754, 9.484, 25.059], [2.597, 4.503, 18.69], [4.886, 6.949, 19.14], [9.15, 4.239, 23.048], [3.902, 4.237, 23.051], [9.194, 5.982, 25.012], [7.33, 7.903, 19.315], [1.181, 7.727, 23.252], [4.49, 0.91, 17.601], [5.314, 9.484, 23.535], [6.237, 2.411, 19.688], [5.027, 9.396, 18.058], [6.431, 7.734, 23.242], [2.512, 9.059, 16.195], [2.58, 0.185, 20.808], [9.593, -0.098, 13.864], [3.71, 9.076, 13.698], [8.48, 3.22, 16.944], [1.948, 9.111, 10.403], [8.982, 9.08, 14.935], [1.696, 6.845, 17.573], [0.812, 3.257, 16.802], [7.164, 7.429, 16.086], [4.982, 8.319, 12.527], [0.093, 0.79, 15.051], [5.029, 4.186, 19.115], [4.684, 7.951, 15.852], [2.496, 1.825, 14.752], [7.682, 3.805, 19.871], [0.355, 7.336, 11.577], [1.73, 5.361, 15.59], [0.346, 9.554, 17.502]]}, "run_times": ["melt and quench of 2 cells with the learned potential PET-MAD, 64 runs (163 atoms): 2,093 to 5,482 s each on 4 vCPUs (AMD EPYC, Intel Xeon).", "r²SCAN relaxation, 128 runs (163 atoms): 359 to 2,235 s each on 16 vCPUs (AMD EPYC, Intel Xeon).", "HSE06 single point, 4 runs (163 atoms): 521 to 1,198 s each on 16 vCPUs (AMD EPYC, Intel Xeon)."]}